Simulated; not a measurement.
{"formula": "Ba2Ni2Zn7", "space_group": "P-1", "property": "orbital make-up of the electronic states", "method": {"name": "r²SCAN, with Löwdin's projections of the states", "program": "our DFT code", "known_error": "In our tests on 61 crystals, our DFT code and VASP agreed within 0.05 eV on a centre and 1 point on a share nine times in ten, but another choice of orbitals often changes a share by 10 to 60% of itself, and typically moves a centre by 0.1 eV, or by 0.3 for an early metal's d and 0.7 for a metal's p."}, "notes": ["Our DFT code projects the states on free atoms' orbitals, made orthogonal by Löwdin's method, and our own script averages over energy, so counts and shares are approximate.", "A shell's centre is the mean energy of the middle 80% of its filled states, over all its element's atoms, and its marks are the means around their 10% and 90% points. Its count includes its share of the bonds, so a formally empty shell has one too.", "In our tests against measurement (in arXiv:1505.05245 and arXiv:2007.11150), r²SCAN put the d states of Zn and Cd 1.6 to 3.2 eV too high.", "Energies are from the Fermi level, and states are counted down to −12 eV, or −17 for Ba 5p and Zn 3d. A shell may have gaps between its marks, so its centre is a mean and needn't be a level. Weight in a distant band can pull a mark far out, and the centre too.", "Densities of states are of both spins, and are converged to about 5%, except beside narrow peaks and in dips. Those at the Fermi level are averaged over about 0.1 eV, so beside a steep edge they take in its tail.", "The empty d shell of Ba is projected on for the shares, and not for the counts.", "The d shell of Ba is wide enough to take in part of the neighbours' states, so its weight at the Fermi level can be too high.", "These states are calculated without spin–orbit coupling, which would split Ba 5p."], "caution": "Some of these results are doubtful; see the notes after them.", "structure": {"cell": {"a": 4.856, "b": 6.79, "c": 7.048, "alpha": 103.46, "beta": 92.44, "gamma": 90.34}, "sites": [["Ba", "2i", 0.496, 0.6748, 0.7941], ["Ni", "2i", 0.1152, 0.9714, 0.3363], ["Zn", "1a", 0, 0, 0], ["Zn", "2i", 0.0044, 0.3158, 0.5191], ["Zn", "2i", 0.0123, 0.6642, 0.12], ["Zn", "2i", 0.3966, 0.1131, 0.6536]], "relaxed_in": "r²SCAN", "starting_structure": "a calculated one from the Alexandria database"}, "values": {"filled_shells": {"Ba 5p": {"electrons_per_atom": 6.0, "centre_eV": -13.97, "lower_mark_eV": -14.2, "upper_mark_eV": -13.8}, "Ni 3d": {"electrons_per_atom": 9.1, "centre_eV": -1.83, "lower_mark_eV": -2.9, "upper_mark_eV": -1.0}, "Zn 3d": {"electrons_per_atom": 10.0, "centre_eV": -7.44, "lower_mark_eV": -7.9, "upper_mark_eV": -7.0}}, "states_at_the_fermi_level_per_eV_per_atom": 0.44, "mean_states_per_eV_per_atom_in_ranges_from_the_fermi_level": {"−1.5 to 0 eV": 0.64, "−0.3 to 0 eV": 0.52, "0 to 0.3 eV": 0.43, "0 to 1.5 eV": 0.53}, "shares_at_the_fermi_level_percent": {"Ba 5d": 29, "Ni 3d": 19, "Zn 3d": 1, "the rest": 51}, "states_at_the_fermi_level_per_eV_per_atom_of_its_element": {"Ba 5d": 0.71, "Ni 3d": 0.46, "Zn 3d": 0.007}}, "ground_state": {"method": "r²SCAN", "program": "our DFT code", "energy_above_hull_meV_per_atom": 66, "magnetic_order": "none"}, "notes_on_the_results": {"notes": ["Within 1.5 eV of the Fermi level the density of states, per eV and atom and averaged over about 0.1 eV, is highest (1.30) at −1.45 eV. It stays above half of that from −2.53 to −1.12 eV, which reaches beyond those 1.5 eV. Within 1.5 eV of the Fermi level it is lowest (0.34) at the upper end of that range.", "The rest of the states lies in shells that aren't named, such as most elements' outer s, or in no orbital, as between the atoms. At the Fermi level it is so large that the named shells are a poor description. Most metals' empty p shells aren't projected on, so their neighbours' counts and shares take in part of that weight."]}, "run_times": {"this_property": ["Our DFT code, r²SCAN single point with density of states, 2 runs (11 atoms, 240 k-points, 1,400-point k-mesh for the density of states): 81 to 83 s each on 16 vCPUs (AMD EPYC).", "Of these, the runs added for the analysis of the shells (methods run: r²SCAN) used 22 vCPU-minutes.", "Of these, the runs added for the analysis of the Fermi level (methods run: r²SCAN) used 22 vCPU-minutes.", "A calculation may also rest on runs that weren't added for it."]}}